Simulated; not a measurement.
{"formula": "GdCrTeO6", "space_group": "P-31c", "property": "lattice thermal conductivity", "of": {"temperature_K": 600}, "method": {"name": "the phonons' Boltzmann equation with three-phonon, four-phonon and isotope scattering but none by spins, and wave-like tunnelling between branches, on forces from r²SCAN+U", "program": "The DFT code, phono3py 4.13 and FourPhonon 1.3, with our own scripts for the force constants", "known_error": "In our test of r²SCAN near 300 K on 44 crystals that are bonded in three dimensions, it lay typically 13% above single crystals' measured values and 50% above polycrystals', and one in ten was off by a factor of 2. None of those was a metal or a magnet, or held hydrogen."}, "notes": ["The crystal is taken as perfectly ordered, and any mixing of its elements on one kind of site, as in a solid solution, would usually lower the conductivity, and greatly if their masses differ widely.", "The conductivity is a mean over directions, for the perfect lattice as it is at 0 K, whether or not that survives to this temperature.", "The force constants were fitted to the forces in 40 randomly displaced supercells, with Born charges found by perturbation theory with PBEsol+U, on the crystal as relaxed in that, with a U of 2.8 eV on Cr.", "The strongest bonds set the cubic forces' share, which says little of a loosely held atom.", "The carriers' medians are weighted by the heat that each mode carries, and that of the free path needn't be the product of the other two. These medians follow whichever modes still carry the heat, so more scattering can raise them.", "Branches are counted from the lowest at each wavevector.", "The phonons' mesh has 405 wavevectors, and a listed mode's share of the heat is that of all its equivalent wavevectors together. The modes nearest Γ also stand for the longer waves that the mesh misses, so their shares, and those of the lowest frequencies, depend on the mesh.", "Tunnelling between branches is in the conductivity, and is left out of the shares of the heat and of the medians.", "The heat capacity and the diffusivity too are the vibrations' alone.", "Wavevectors q are in the reciprocal axes of the conventional cell.", "The values leave out spin–orbit coupling.", "The remaining notes are on the crystal's structure and ground state.", "In our tests on oxides, the gap in r²SCAN with a U missed measured ones by 0.5 eV on average, and was about as often too wide as too narrow.", "r²SCAN+U can choose the wrong magnetic order, or give one to a crystal that really has none."], "caution": "The crystal's structure or ground state is in some doubt; see the notes after the results.", "structure": {"cell": {"a": 5.137, "c": 9.899}, "sites": [["Gd", "2b", 0, 0, 0], ["Cr", "2c", "1/3", "2/3", 0.25], ["Te", "2d", "2/3", "1/3", 0.25], ["O", "12i", 0.0089, 0.3684, 0.6418]], "relaxed_in": "r²SCAN+U (U = 1 eV on Cr)", "starting_structure": "a calculated one from the Materials Project"}, "values": {"conductivity_W_per_m_K": 5.0, "conductivity_by_axis_W_per_m_K": {"a": 5.4, "b": 5.4, "c": 4.3}, "isotopically_pure_conductivity_W_per_m_K": 5.1, "conductivity_in_100_nm_grains_W_per_m_K": 4.0, "conductivity_by_axis_within_one_100_nm_grain_W_per_m_K": {"a": 4.3, "b": 4.3, "c": 3.3}, "frequency_below_which_heat_is_carried_in_100_nm_grains_cm-1": {"50%": 85, "90%": 329}, "percent_of_heat_by_the_lowest_three_branches_in_100_nm_grains": 52, "lattice_thermal_diffusivity_mm2_per_s": 1.7, "isochoric_heat_capacity_MJ_per_m3_K": 3.02, "heat_carriers": {"median_free_path_nm": 17, "median_speed_km_per_s": 2.7, "median_lifetime_ps": 6.4, "percent_of_heat_capacity_that_carries_half_the_heat": 1.4}, "frequency_below_which_heat_is_carried_cm-1": {"50%": 72, "90%": 306}, "percent_of_heat_by_frequency_cm-1": {"0 to 50": 22, "50 to 100": 47, "100 to 150": 10, "150 to 200": 5, "200 to 250": 3, "250 to 300": 2, "300 to 350": 6, "over 350": 5}, "percent_of_heat_by_branch": {"1": 19, "2": 19, "3": 23, "4": 6, "5": 6, "6": 2, "7 to 54": 25}, "modes_that_carry_the_most_heat": [{"branch": 3, "at": "q = (1/9, 0, 0)", "equivalent_wavevectors": 6, "frequency_cm-1": 55, "speed_km_per_s": 6.3, "lifetime_ps": 16, "percent_of_heat": 7.3}, {"branch": 3, "at": "q = (1/9, 0, 1/5)", "equivalent_wavevectors": 12, "frequency_cm-1": 67, "speed_km_per_s": 6.0, "lifetime_ps": 8.8, "percent_of_heat": 5.7}, {"branch": 1, "at": "q = (1/9, 0, 1/5)", "equivalent_wavevectors": 12, "frequency_cm-1": 34, "speed_km_per_s": 3.1, "lifetime_ps": 28, "percent_of_heat": 4.9}, {"branch": 3, "at": "q = (0, 0, 1/5)", "equivalent_wavevectors": 2, "frequency_cm-1": 37, "speed_km_per_s": 5.4, "lifetime_ps": 43, "percent_of_heat": 3.9}, {"branch": 2, "at": "q = (1/9, 0, 1/5)", "equivalent_wavevectors": 12, "frequency_cm-1": 36, "speed_km_per_s": 3.6, "lifetime_ps": 14, "percent_of_heat": 3.2}, {"branch": 1, "at": "q = (1/9, 0, 0)", "equivalent_wavevectors": 6, "frequency_cm-1": 24, "speed_km_per_s": 2.8, "lifetime_ps": 24, "percent_of_heat": 2.1}, {"branch": 2, "at": "q = (1/9, 0, 0)", "equivalent_wavevectors": 6, "frequency_cm-1": 33, "speed_km_per_s": 3.9, "lifetime_ps": 11, "percent_of_heat": 1.9}, {"branch": 5, "at": "q = (1/9, 0, 2/5)", "equivalent_wavevectors": 12, "frequency_cm-1": 89, "speed_km_per_s": 5.0, "lifetime_ps": 5.1, "percent_of_heat": 1.9}], "heat_capacity_weighted_anharmonic_linewidth_percent_of_frequency": 1.8, "cubic_forces_at_classical_thermal_displacements_percent_of_harmonic": 19, "four_phonon_percent_of_heat_carrying_phonons_scattering": 8, "tunnelling_percent_of_conductivity": 8}, "ground_state": {"method": "r²SCAN+U", "program": "dft", "energy_above_hull_meV_per_atom": 0, "magnetic_order": "antiferromagnetic"}, "notes_on_the_results": {"notes": ["The forces are those of the antiferromagnetic state that was calculated, at 0 K. Its spins then have less symmetry than the crystal, so the fit averages the force constants over their domains, and misses the harmonic forces by 0.9%. Heat that the spins carry is left out, and so is their scattering of phonons. That scattering would lower the lattice's part, above all where the spins are disordered. In our test at 300 K, MnF₂, MnO and MnTe, and NiO and Fe₂O₃ with a U, came out at 0.7 to 1.4 times their measured conductivities, but Cr₂O₃ at 3.4 times.", "The conductivity would be 8% higher without four-phonon scattering, and 1% higher in the relaxation-time approximation.", "Our own correction for the longest sound waves, which phono3py's mesh samples poorly, gives 11% of the conductivity.", "The grains' walls are taken to scatter every phonon. The conductivity in grains includes 0.42 W/(m K) of tunnelling, which was calculated again with the walls' scattering added to the modes' widths. The values by axis within one grain include tunnelling.", "Tunnelling isn't calculated again for the mean values without four-phonon scattering and with one isotope of each element, but is held at 0.42 W/(m K).", "By the fitted force constants, the lowest optical mode at Γ is 102 cm⁻¹, moving the atoms mostly perpendicular to c, with 99% of its kinetic energy on Gd; and the lowest mode of the waves that double the cell, at M, is 50 cm⁻¹, moving the atoms mostly perpendicular to c, with 63% of its kinetic energy on Gd, 19% on Te and 12% on O. A mode can be low because its atoms are heavy, so these shares needn't show which atom is held most loosely.", "A separate calculation of its harmonic spectrum, by frozen waves, found no imaginary mode at its own wavevectors.", "The remaining notes are on the crystal's structure and ground state.", "Learned potentials relaxed some other structures of this formula and put them higher, and DFT didn't calculate them, so one may still be lower."]}, "run_times": {"this_property": ["Drawing of randomly displaced supercells: 4 s on 4 vCPUs (AMD EPYC).", "r²SCAN+U single point, 44 runs (spin-polarised): from 28 s (108 atoms, 3 k-points) to 2.5 min (180 atoms, 4 k-points) on 16 vCPUs (AMD EPYC), summing to 54 min.", "PBEsol+U single point (36 atoms, 24 k-points, spin-polarised): 40 s on 4 vCPUs (AMD EPYC).", "PBEsol+U single point (36 atoms, 90 k-points, spin-polarised): 20 s on 16 vCPUs (AMD EPYC).", "PBEsol+U relaxation (36 atoms, 24 k-points, spin-polarised, 5 steps): 16 s on 16 vCPUs (AMD EPYC).", "PBEsol+U single point with band energies, 2 runs (36 atoms, 90 k-points, spin-polarised): 32 s (bands at 11 k-points) and 43 s (bands at 48 k-points) on 16 vCPUs (AMD EPYC).", "PBEsol+U DFPT permittivity and Born charges with their ground state (36 atoms, 45 k-points, further k-points of its own for the field's response, spin-polarised): 2.0 min on 16 vCPUs (AMD EPYC).", "phono3py and FourPhonon, phonon Boltzmann transport with three-phonon scattering and randomly sampled four-phonon processes, after a fit of force constants to given forces (18 atoms, 405 three-phonon q-points): 4.7 min on 16 vCPUs (AMD EPYC).", "Together these used 17 vCPU-hours."]}}